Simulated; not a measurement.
{"formula": "La3Ni4", "space_group": "Cmcm", "property": "plasma frequency and Fermi velocity", "method": {"name": "r²SCAN", "program": "The DFT code and BoltzTraP2 26.3.1", "known_error": "In our tests on 28 metals, its plasma frequencies missed the measured ones by 13% in the median and were mostly too high, most of all in the magnets Fe and FeSn, at 1.7 and 2.6 times the measured."}, "notes": ["BoltzTraP2 interpolated the bands from 880 irreducible k-points. The sums over the Fermi surface are at 300 K, without spin–orbit coupling. The plasma frequency is Drude's, unscreened. All electrons are taken to have one mean free path λ, which isn't calculated. Correlations that make electrons heavier are left out."], "structure": {"cell": {"a": 4.351, "b": 9.321, "c": 13.841}, "sites": [["La", "4c", 0, 0.0389, 0.25], ["La", "8f", 0, 0.2553, 0.5981], ["Ni", "4a", 0, 0, 0], ["Ni", "4c", 0, 0.3405, 0.25], ["Ni", "8f", 0, 0.4536, 0.0837]], "relaxed_in": "r²SCAN", "starting_structure": "a calculated one from the Alexandria database"}, "values": {"plasma_frequency_eV": 2.39, "rms_fermi_velocity_1e5_m_per_s": 2.53, "resistivity_times_mean_free_path_1e-16_ohm_m2": 23.6, "lowest_plasma_frequency_eV": 1.94, "highest_plasma_frequency_eV": 2.65, "resistivity_times_mean_free_path_along_best_axis_1e-16_ohm_m2": 20.3, "resistivity_times_mean_free_path_along_worst_axis_1e-16_ohm_m2": 32.0}, "ground_state": {"method": "r²SCAN", "program": "dft", "energy_above_hull_meV_per_atom": 5, "magnetic_order": "none"}, "notes_on_the_results": {"notes": ["The plasma frequency is 2.65 eV along b, 2.51 along a and 1.94 along c, with a root mean square of 2.39. On their own k-mesh, these sums have 0.68 states per eV and atom at the Fermi level.", "The resistivity times λ is 20.3 × 10⁻¹⁶ Ω m² along b, 21.3 along a and 32.0 along c, with a harmonic mean of 23.6."]}, "run_times": {"this_property": ["r²SCAN single point with band energies, 8 runs (14 atoms, 225 k-points): from 18 s (bands at 60 k-points) to 66 s (bands at 320 k-points) on 16 vCPUs (AMD EPYC), summing to 5.6 min.", "BoltzTraP2, band interpolation and Boltzmann transport, 4 runs (14 atoms, 10 bands): from 3 s (60 irreducible k-points) to 8 s (880 irreducible k-points) on 4 vCPUs (AMD EPYC), summing to 18 s.", "Together these used 91 vCPU-minutes."]}}